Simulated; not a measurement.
{"step": "Co(iPr-dad)* → Co(CH3CH(CH3)NCHCNCH(CH3)CH3)* + H*", "abbreviations": {"iPr-dad": "1,4-diisopropyl-1,4-diazabutadiene, C8H16N2"}, "face": "CoSi(100)", "about": "Part of a network of reactions for the thermal atomic layer deposition of CoSi on itself. The slab was cut from the crystal at rev-vdW-DF2's lattice (a = 4.419 Å), and is 7.5 Å thick, with its lowest 50% of atoms held and Co and Si outermost. In rev-vdW-DF2 it had the lowest surface energy, by only 1 to 3%, of 29 endings of 6 low-index faces that aren't polar, each in its smallest cell, at chemical potentials midway between those of the film's equilibria with its two neighbouring solids. In rev-vdW-DF2's tests of this slab with Cl, CO and an adatom, a finer k-mesh than the energies' moved an energy of adsorption by up to 0.008 eV (0.5%), a wider cell (where the site was the same) by 0.005 eV (0.3%), and more held layers by 0.01 eV (0.7%), where the percentages are of those energies' mean size. The clean slab has no moment in rev-vdW-DF2, but r²SCAN+rVV10 has a magnetic state that is 20 meV an atom lower, which isn't used.", "method": "Plane-wave PAW DFT in our DFT code. rev-vdW-DF2 made the structures and vibrations, from starts that learned potentials proposed, and r²SCAN+rVV10, optB88-vdW and RPBE are single points on those structures. optB88-vdW is close kin to rev-vdW-DF2, so their agreement shows little, and RPBE has no dispersion, so it binds large fragments too weakly. A star marks what is adsorbed. Each fragment is alone in its cell on a clean face, where a film that grows is crowded and rough. Energies are electronic, with no zero-point energy unless they say so. The slab is Co64Si64, with its lowest 64 atoms held, in a cell of 1.56 nm² by 25 Å, with a dipole correction. Its k-mesh is 2×2 shifted for structures and 2×2 shifted for energies, which are extrapolated from a Gaussian smearing of 0.2 eV. Each energy had a search for lower electronic states. rev-vdW-DF2's also tested for a magnet, and the other methods have spin only where it found one. Wavenumbers are with the slab held still, so by the reduced mass the stretch of a bond to one of its atoms is too low, by up to about half where that atom is much the lighter. Reactants and products are each at their lowest found, and apart, from runs that aren't among those timed here. Atoms count as bonded within 1.22 times the sum of their covalent radii plus 0.1 Å, and hollows of different stacking aren't told apart.", "search": "The learned potential PET-MAD began 18 scans and 40 guesses with the bonds half made, and refined the lowest, which it also tried at 24 other places. Another learned potential climbed from 32 copies of the lowest tops. DFT tried 3 of the lowest paths, and a lower one may exist. Moves between sites and conformers are taken to be faster than the step. One calculator jumped between all these structures, which is the likely cause of any warning on its trajectory's energy.", "known_errors": ["Against 15 barriers of small molecules on Ru, Rh, Ir and NiAl, derived from measurements (three are those of functionals that match molecular beams, one of them RPBE), the mean absolute error was 0.41 eV (46% of the mean size) in rev-vdW-DF2, 0.50 (55%) in r²SCAN+rVV10, 0.35 (39%) in optB88-vdW and 0.16 (18%) in RPBE. On average rev-vdW-DF2 put the 7 from the gas 0.56 eV (77%) too low, the 5 splittings on the surface 0.29 eV (31%) too low and the 3 recombinations 0.28 eV (22%) too high. In rev-vdW-DF2, 29 differences between them of over 0.2 eV (0.87 on average) were 58% off, and 86% had the right sign. So rev-vdW-DF2 missed our pass mark (0.2 eV and 25%, with differences under 50% off and 85% right in sign). RPBE met it. Trends between faces are barely tested. No measured case had a halogen, a precursor or a large ligand, or was on Mo or a silicide.", "In all 26 whole reactions that were checked against tabulated enthalpies (of metal halides, carbonyls and RuO₄), all four methods put the way from the gaseous precursor to the film too far uphill, by a mean 1.6 to 1.9 eV a molecule (47% to 57% of the mean size). Their spread doesn't show this error, and how it's shared among the steps is unknown.", "A random 162 steps were searched again on PET-MAD alone, about three times as hard and from another seed. In rev-vdW-DF2 its top was over 0.1 eV lower (about 14% of a typical barrier) in 24, and that much higher in 11. Only 10 of the lower ones were converged saddles that lead to the products, and those were at most 0.5 eV lower.", "As a test of the program alone, VASP made r²SCAN+rVV10 single points on the same structures for 1099 steps of smaller fragments without spin. Its barriers differed from our DFT code's by a mean 0.004 eV (0.6% of their mean size), and by at most 0.03."], "outcome": "The top is a saddle that was converged on DFT's forces, with a negative curvature along its mode. DFT relaxations from its two sides gave the structures before and after it. Those could stop at 0.05 eV/Å, so either may be a shelf and no true minimum.", "top_above_the_reactants_eV": {"rev-vdW-DF2": 0.68, "r²SCAN+rVV10": 0.62, "optB88-vdW": 0.73, "RPBE": 0.36, "range": "0.37 eV, 62% of their mean size (0.11 eV without RPBE)"}, "reaction_energy_eV": {"rev-vdW-DF2": -0.04, "r²SCAN+rVV10": -0.21, "optB88-vdW": 0.11, "RPBE": 0.23, "range": "0.44 eV, 298% of their mean size (0.32 eV without RPBE)", "signs": "differ"}, "rates": {"about": "By transition-state theory, at kT/h over the highest in free energy of the top and the two sides, with no tunnelling, diffusion or count of equivalent paths. Where two fragments meet, a constant is per site, and is to be multiplied by both coverages. The adsorbate's atoms vibrate harmonically on a rigid slab, with imaginary modes and those under 50 cm⁻¹ raised to that, which understates the entropy of what is loosely bound.", "°C": [200, 300, 400], "forward": {"rev-vdW-DF2_zero_point_change_to_the_top_eV": -0.18, "rev-vdW-DF2_prefactor_over_the_top_at_300_°C_per_s": "7.4e+13", "log10_rate_constant_per_s": {"rev-vdW-DF2": [8.5, 9.5, 10.2], "r²SCAN+rVV10": [9.1, 10.0, 10.6], "optB88-vdW": [7.9, 9.0, 9.8], "RPBE": [11.7, 12.0, 12.2], "range": [3.8, 3.0, 2.4], "range_without_RPBE": [1.2, 1.0, 0.8]}}, "backward": {"rev-vdW-DF2_zero_point_change_to_the_top_eV": -0.05, "rev-vdW-DF2_prefactor_over_the_top_at_300_°C_per_s": "1.3e+14", "log10_rate_constant_per_s": {"rev-vdW-DF2": [6.9, 8.2, 9.2], "r²SCAN+rVV10": [5.6, 7.2, 8.3], "optB88-vdW": [7.9, 9.0, 9.9], "RPBE": [13.0, 13.1, 13.1], "range": [7.4, 5.9, 4.8], "range_without_RPBE": [2.3, 1.8, 1.6]}}}, "in_rev-vdW-DF2": {"apart": {"Co(iPr-dad)*": "Co to 3 Co and 2 Si; N to 1 Co; N to 1 Co and 1 Si", "Co(CH3CH(CH3)NCHCNCH(CH3)CH3)*": "Co to 3 Co and 2 Si; N to 1 Co and 1 Si (×2); C to 2 Co", "H*": "H to 1 Co and 1 Si"}, "along_the_path": {"before": {"eV_against_the_top_on_the_structures_mesh": -0.17, "parting_C15–H16_Å": 1.18, "bonded": "Co to 3 Co and 2 Si; C to 1 Co; H to 1 Co; N to 1 Si"}, "top": {"eV_against_the_top_on_the_structures_mesh": 0.0, "parting_C15–H16_Å": 1.6, "bonded": "Co to 3 Co and 2 Si; C to 1 Co; H to 1 Co; N to 1 Si"}, "after": {"eV_against_the_top_on_the_structures_mesh": -0.19, "parting_C15–H16_Å": 2.27, "bonded": "Co to 3 Co and 2 Si; C to 1 Co; H to 1 Co and 1 Si; N to 1 Si"}}, "at_the_top": {"bonds_to_the_slab_Å": {"Co1–Si(s)": [2.17, 2.22], "Co1–Co(s)": [2.54, 2.57, 2.63], "C15–Co(s)": [1.98], "H16–Co(s)": [1.53], "N17–Si(s)": [1.79]}, "own_bonds_Å": {"C2–C6": 1.53, "C6–C8": 1.53, "Co1–N12": 1.86, "C6–N12": 1.46, "Co1–C13": 2.13, "N12–C13": 1.34, "Co1–C15": 2.15, "C13–C15": 1.44, "C15–N17": 1.38, "N17–C18": 1.47, "C18–C20": 1.53, "C18–C24": 1.53}, "bader_charge_e": -1.08, "bader_charges_e": {"Co1": -0.0, "C2": 0.03, "C6": 0.37, "C8": 0.02, "N12": -1.06, "C13": 0.43, "C15": 0.18, "N17": -1.39, "C18": 0.36, "C20": 0.03, "C24": 0.02}, "work_function_eV": {"clean": 4.79, "with_it": 3.99}, "d_band_centre_of_the_bonded_atoms_when_clean_eV": -1.15, "moment_of_the_cell_μB": 0.38, "largest_move_of_a_slab_atom_Å": 0.22, "wavenumbers_cm-1": "731i 49 54 60 80 95 101 133 141 169 194 202 208 215 229 232 243 275 287 337 354 395 422 424 492 505 540 546 606 729 822 844 857 897 901 920 924 929 945 1079 1098 1110 1125 1131 1145 1165 1215 1282 1291 1308 1322 1338 1346 1357 1364 1372 1414 1417 1419 1424 1430 1437 1444 1447 1448 1800 2845 2876 2881 2892 2935 2947 2951 2976 2979 3005 3012 3017 3018 3020 3020", "structure_Å": "Co1 0.00 0.00 1.11; C2 2.53 -1.46 4.04; H3 3.22 -1.21 4.86; H4 1.97 -2.37 4.32; H5 3.12 -1.69 3.14; C6 1.58 -0.30 3.76; H7 0.99 -0.09 4.68; C8 2.34 0.97 3.36; H9 2.88 0.80 2.42; H10 1.65 1.81 3.22; H11 3.08 1.23 4.14; N12 0.66 -0.70 2.71; C13 -0.65 -0.89 2.94; H14 -1.12 -0.50 3.86; C15 -1.44 -1.42 1.86; H16 -0.89 -2.88 1.51; N17 -2.82 -1.32 1.83; C18 -3.77 -1.07 2.93; H19 -4.75 -1.31 2.48; C20 -3.56 -2.04 4.09; H21 -3.55 -3.07 3.73; H22 -4.38 -1.92 4.82; H23 -2.62 -1.85 4.63; C24 -3.81 0.40 3.34; H25 -4.64 0.58 4.04; H26 -3.99 1.04 2.45; H27 -2.88 0.74 3.82; Co(s) -1.57 0.26 -0.90; Si(s) 0.65 -0.67 -0.84; Si(s) 0.04 1.98 0.11; Co(s) 2.21 0.88 -0.01; Co(s) -0.84 -2.19 0.14; Si(s) -3.14 -1.18 0.08"}}, "notes": ["Whatever has over nine atoms other than H is in a wider cell than the rest. Each energy is taken against its own cell's clean slab."], "doubts": ["Some of these results are doubtful; see the notes after them."], "notes_on_the_results": {"doubts": ["Co(iPr-dad)* has a moment, but r²SCAN+rVV10 would make the whole slab a magnet. So that method ran without spin, and its energy includes rev-vdW-DF2's change with spin, of -0.02 eV.", "Co(CH3CH(CH3)NCHCNCH(CH3)CH3)* has a moment, but r²SCAN+rVV10 would make the whole slab a magnet. So that method ran without spin, and its energy includes rev-vdW-DF2's change with spin, of -0.00 eV.", "The top has a moment, but r²SCAN+rVV10 would make the whole slab a magnet. So that method ran without spin, and its energy includes rev-vdW-DF2's change with spin, of -0.00 eV.", "The top had the program's warning on its electronic state: unconfirmed state."]}, "run_times": ["a search for a fragment's poses with the learned potential PET-MAD (155 atoms): 1,173 s on 16 vCPUs (AMD EPYC).", "a search for a step's saddles with the learned potential PET-MAD (155 atoms): 945 s on 16 vCPUs (AMD EPYC).", "rev-vdW-DF2 search for a saddle and its ends in our DFT code, with the learned potential PET-MAD choosing the steps, 2 runs (155 atoms): 2,345 to 2,558 s each on 16 vCPUs (AMD EPYC, Intel Xeon).", "rev-vdW-DF2 relaxation of a slab in our DFT code (128 atoms): 64 s on 16 vCPUs (AMD EPYC).", "rev-vdW-DF2 single point on a slab in our DFT code, with a search for lower electronic states, 4 runs (128 to 155 atoms): 55 to 3,194 s each on 16 vCPUs (AMD EPYC, Intel Xeon).", "r²SCAN+rVV10 single point on a slab in our DFT code, with a search for lower electronic states, 2 runs (128 to 155 atoms): 196 to 592 s each on 16 vCPUs (AMD EPYC, Intel Xeon).", "optB88-vdW single point on a slab in our DFT code, with a search for lower electronic states, 2 runs (128 to 155 atoms): 63 to 2,639 s each on 16 vCPUs (AMD EPYC, Intel Xeon).", "RPBE single point on a slab in our DFT code, with a search for lower electronic states, 2 runs (128 to 155 atoms): 44 to 758 s each on 16 vCPUs (AMD EPYC, Intel Xeon).", "searches for saddles and their ends with a learned potential, and not DFT (155 atoms): 12 s on one shared H100.", "rev-vdW-DF2 force constants of an adsorbate by finite differences in our DFT code, 5 runs (155 atoms): 1,491 to 3,970 s each on 16 vCPUs (AMD EPYC, Intel Xeon)."]}